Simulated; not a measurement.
{"formula": "Li3Ca2PaS6", "space_group": "C2/m", "property": "orbital make-up of the electronic states", "method": {"name": "r²SCAN, with Löwdin's projections of the states", "program": "our DFT code", "known_error": "In our tests on 61 crystals, our DFT code and VASP agreed within 0.05 eV on a centre and 1 point on a share nine times in ten, but another choice of orbitals often changes a share by 10 to 60% of itself, and typically moves a centre by 0.1 eV, or by 0.3 for an early metal's d and 0.7 for a metal's p."}, "notes": ["Our DFT code projects the states on free atoms' orbitals, made orthogonal by Löwdin's method, and our own script averages over energy, so counts and shares are approximate.", "A shell's centre is the mean energy of the middle 80% of its filled states, over all its element's atoms, and its marks are the means around their 10% and 90% points. Its count includes its share of the bonds, so a formally empty shell has one too.", "Energies are from the valence-band top, and states are counted down to −12 eV, or −17 for Pa 6d and S 3p. A shell may have gaps between its marks, so its centre is a mean and needn't be a level. Weight in a distant band can pull a mark far out, and the centre too.", "In reality the 5f states of Pa are much changed by spin–orbit coupling and by correlation, which are left out, so their figures are only a rough guide.", "The shares of the highest filled and the lowest empty state are means over any states that are degenerate with them. Those within 0.3 eV can differ, since a flatter band nearby can outweigh that state.", "The rest of the states lies in shells that aren't named, such as most elements' outer s, or in no orbital, as between the atoms. Most metals' empty p shells aren't projected on, so their neighbours' counts and shares take in part of that weight.", "The empty d shell of Ca is projected on for the shares, and not for the counts.", "The d shells of Ca and Pa are wide enough to take in part of the neighbours' states, so their weight in the filled states can be too high.", "The remaining notes are on the crystal's structure and ground state.", "Few compounds of Pa have been made, so a missing competing phase is likelier than usual.", "The gap in r²SCAN is typically 20 to 30% too narrow, by our tests."], "values": {"filled_shells": {"Pa 6d": {"electrons_per_atom": 2.8, "centre_eV": null, "lower_mark_eV": null, "upper_mark_eV": -1.3}, "Pa 5f": {"electrons_per_atom": 1.7, "centre_eV": -0.76, "lower_mark_eV": -2.9, "upper_mark_eV": -0.2}, "S 3p": {"electrons_per_atom": 5.0, "centre_eV": -1.28, "lower_mark_eV": -2.6, "upper_mark_eV": -0.3}}, "shares_within_0.3_eV_of_the_valence_band_top_percent": {"S 3p": 85, "Pa 5f": 9, "Ca 3d": 3, "the rest": 3}, "shares_within_0.3_eV_of_the_conduction_band_bottom_percent": {"Pa 5f": 95, "Ca 3d": 2, "S 3p": 1, "the rest": 1}, "shares_of_the_highest_filled_state_percent": {"S 3p": 89, "Pa 5f": 8, "Ca 3d": 1, "Pa 6d": 1, "the rest": 2}, "shares_of_the_lowest_empty_state_percent": {"Pa 5f": 95, "Ca 3d": 4, "the rest": 1}}, "structure": {"cell": {"a": 6.841, "b": 11.918, "c": 6.55, "beta": 110.07}, "sites": [["Li", "2a", 0, 0, 0], ["Li", "4g", 0, 0.346, 0], ["Ca", "4h", 0, 0.168, 0.5], ["Pa", "2d", 0, 0.5, 0.5], ["S", "4i", 0.2634, 0, 0.7461], ["S", "8j", 0.2394, 0.3429, 0.7519]], "relaxed_in": "r²SCAN", "starting_structure": "a calculated one from the Alexandria database"}, "ground_state": {"method": "r²SCAN", "program": "our DFT code", "energy_above_hull_meV_per_atom": 0, "magnetic_order": "none"}, "notes_on_the_results": {"notes": ["Part of Pa 6d lies far down, among the s bands, which pull its lower mark down to −11.2 eV, and can pull its centre too, which comes out at −3.77 eV, so neither is given as a value."]}, "run_times": {"this_property": ["Our DFT code, r²SCAN single point with density of states, 2 runs (12 atoms, 100 k-points, 900-point k-mesh for the density of states): 35 to 70 s each on 16 vCPUs (Intel Xeon).", "Of these, the runs added for the analysis of the shells (methods run: r²SCAN) used 9.3 vCPU-minutes.", "Of these, the runs added for the analysis of the band edges (methods run: r²SCAN) used 19 vCPU-minutes.", "A calculation may also rest on runs that weren't added for it."]}}